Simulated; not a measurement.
{"formula": "KY2Ti2O5S2", "space_group": "P4/mmm", "property": "relaxed structure and formation energy", "method": {"name": "r²SCAN", "program": "dft", "known_error": "On oxides and halides in our tests, it missed measured formation enthalpies by 0.07 eV per atom and volumes by 1% on average. Its competing phases and elements may have used one too. Put on one zero, their energies agreed within 0.13 meV per atom in nine of ten, but about one magnetic run in fifty ended in another state."}, "notes": ["A learned potential took the relaxation's first steps, and DFT finished it. No distortion of lower symmetry was looked for, except any that an order of spins or orbitals brings, so the crystal may be unstable against one.", "The hull is built from a list of measured and predicted phases of these elements, in the same method. Most of those were relaxed by a learned potential and then loosely by DFT, which in a few left the potential's cell as it was.", "In our tests the cohesive energies of 22 transition metals missed by 0.4 eV per atom on average, and a compound carries its elements' errors in proportion.", "The states at the Fermi level are averaged over about 0.1 eV.", "A label such as O1 counts that element's sites, in the structure's order.", "Our list of phases has no other structure of this formula, so none was compared.", "Without a U, r²SCAN can turn an insulating oxide or halide with moments into a metal.", "r²SCAN can give a metal moments that are too large, or that the real one lacks, and can choose the wrong order."], "caution": "Some of these results are doubtful; see the notes after them.", "values": {"formation_energy_eV_per_atom": -3.021, "energy_above_hull_meV_per_atom": 47, "cohesive_energy_eV_per_atom": 6.24, "band_gap_eV": 0.0, "states_at_fermi_level_per_eV_per_atom": 0.21, "unenhanced_sommerfeld_coefficient_mJ_per_K2_per_mol_of_atoms": 0.49, "density_g_per_cm3": 3.72, "volume_Å3_per_atom": 17.01, "magnetic_order": "ferromagnetic", "kind_of_order_is_decided_in_this_method": false, "net_moment_μB_per_formula_unit": 1.0, "dimensions_of_bonding": 3, "is_polar": false, "nearest_neighbours_Å": {"Ti–O": 1.8, "Y–O": 2.29, "Y–S": 2.96, "K–S": 3.44}, "neighbours": {"K": "8 S at 3.44 Å [KS₈ cube]", "Y": "4 O at 2.29 Å and 4 S at 2.96 Å", "Ti": "5 O (1 at 1.80 and 4 at 1.97 Å) [TiO₅ square pyramid]", "O1": "2 Ti at 1.80 Å (180° apart)", "O2": "2 Ti at 1.97 Å (140° apart) and 2 Y at 2.29 Å", "S": "4 Y at 2.96 Å and 4 K at 3.44 Å"}, "shortest_distances_of_other_pairs_Å": {"Y–Ti": 3.32, "K–Y": 3.6, "Ti–Ti": 3.61, "K–K": 3.7, "Y–Y": 3.7}, "lowest_mixture_of_other_formulas": [{"formula": "Y3Ti4O12", "space_group": "Pnma", "share_of_atoms": 0.528, "formation_energy_eV_per_atom": -3.597, "structure_is_by_analogy": true}, {"formula": "KYS2", "space_group": "R-3m", "share_of_atoms": 0.306, "formation_energy_eV_per_atom": -2.189, "structure_is_from": "the Materials Project"}, {"formula": "K2Ti13O22", "space_group": "Cmce", "share_of_atoms": 0.129, "formation_energy_eV_per_atom": -3.152, "structure_is_by_analogy": true}, {"formula": "TiS", "space_group": "P-6m2", "share_of_atoms": 0.021, "formation_energy_eV_per_atom": -1.651, "structure_is_from": "the Materials Project"}, {"formula": "Y2O2S", "space_group": "P-3m1", "share_of_atoms": 0.017, "formation_energy_eV_per_atom": -3.516, "structure_is_from": "the Materials Project"}], "energy_above_that_mixture_meV_per_atom": 47}, "measured": ["Measured at an unlisted temperature: a = 3.716 Å and c = 14.868 Å (Rutt et al., Inorganic Chemistry 42, 7906, 2003; COD 4344140). The relaxed volume is 0.6% smaller. In the measured cell, the relaxed fractional coordinates put every atom within 0.02 Å of its measured place.", "Measured: volume 17.11 Å³/atom (diffraction)."], "structure": {"cell": {"a": 3.704, "c": 14.878}, "sites": [["K", "1a", 0, 0, 0], ["Y", "2g", 0, 0, 0.242], ["Ti", "2h", 0.5, 0.5, 0.3787], ["O", "1d", 0.5, 0.5, 0.5], ["O", "4i", 0, 0.5, 0.3329], ["S", "2h", 0.5, 0.5, 0.1497]], "relaxed_in": "r²SCAN", "before_relaxation": {"source": "a measured one from the Crystallography Open Database", "space_group": "P4/mmm", "cell": {"a": 3.716, "c": 14.868}, "sites": [["K", "1a", 0, 0, 0], ["Y", "2g", 0, 0, 0.2417], ["Ti", "2h", 0.5, 0.5, 0.3776], ["O", "1d", 0.5, 0.5, 0.5], ["O", "4i", 0, 0.5, 0.3328], ["S", "2h", 0.5, 0.5, 0.151]]}}, "notes_on_the_results": {"notes": ["Through its 4 O and 4 S, Y shares faces with 4 Y, edges with 4 Ti, and corners with 4 Y. Through its 5 O, Ti shares edges with 4 Y, and corners with 5 Ti (Ti–O–Ti 140 to 180°). That count leaves out K.", "The formation energy is relative to bcc K, hcp Y (ferromagnetic in r²SCAN, unlike the real metal; the moments lower that metal by about 40 meV per Y atom), ω-Ti (lower in r²SCAN than its usual form), O₂ molecules and orthorhombic S₈.", "The relaxed crystal is itself among the listed phases, one from the Materials Project, and the Materials Project or the COD lists a sample in its space group.", "The magnetic order is undecided, since the lowest states are too close to rank with confidence.", "The Ti ions lie on a symmetry axis and, by a rough count from the net moment, may have their d level partly filled, and no run started from a Jahn–Teller distortion that alternates from ion to ion. So r²SCAN could have missed a gap that needs such a distortion, or an order of the orbitals or charges.", "Its Fermi level lies about 0.5 eV above a gap of about 2.2 eV, with 1 electron between them for every 12 atoms."]}, "run_times": {"relaxation_and_ground_state": ["r²SCAN single point, 3 runs (12 atoms): from 9 s (50 k-points, spin-polarised) to 16 s (256 k-points, spin-polarised, light settings) on 4 vCPUs (AMD EPYC), summing to 35 s.", "r²SCAN single point, 5 runs (spin-polarised): from 13 s (12 atoms, 484 k-points) to 22 s (24 atoms, 242 k-points) on 16 vCPUs (AMD EPYC), summing to 86 s.", "r²SCAN relaxation (12 atoms, 196 k-points, spin-polarised, 6 steps): 17 s on 16 vCPUs (AMD EPYC).", "r²SCAN single point (12 atoms, 256 k-points, spin-polarised, light settings): 62 s on 4 vCPUs (AMD EPYC).", "r²SCAN single point, 7 runs (24 atoms, 128 k-points, spin-polarised, light settings): 16 to 35 s each on 16 vCPUs (AMD EPYC), summing to 3.1 min.", "r²SCAN single point with band energies, 6 runs (12 atoms, 484 k-points, spin-polarised): from 9 s (bands at 6 k-points) to 32 s (bands at 123 k-points) on 16 vCPUs (AMD EPYC), summing to 92 s.", "Together these used 1.8 vCPU-hours."]}}